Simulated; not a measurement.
{"formula": "Mn2ZnC", "space_group": "R-3m", "property": "relaxed structure and formation energy", "method": {"name": "r²SCAN", "program": "dft", "known_error": "On magnetic metals in our tests, it missed measured formation enthalpies by 0.08 eV per atom and volumes by 2% on average. Its competing phases and elements may have used any of our builds. Put on one zero, their energies agreed within 0.13 meV per atom in nine of ten, but about one magnetic run in fifty ended in another state."}, "notes": ["A learned potential took the relaxation's first steps, and DFT finished it. No distortion of lower symmetry was looked for, except any that an order of spins or orbitals brings, so the crystal may be unstable against one.", "The hull is built from a list of measured and predicted phases of these elements, in the same method. Most of those were relaxed by a learned potential and then loosely by DFT, which in a few left the potential's cell as it was.", "In our tests the cohesive energies of 22 transition metals missed by 0.4 eV per atom on average, and a compound carries its elements' errors in proportion.", "The states at the Fermi level are averaged over about 0.1 eV.", "r²SCAN can give a metal moments that are too large, or that the real one lacks, and can choose the wrong order."], "caution": "Some of these results are doubtful; see the notes after them.", "values": {"formation_energy_eV_per_atom": -0.076, "energy_above_hull_meV_per_atom": 28, "cohesive_energy_eV_per_atom": 3.96, "band_gap_eV": 0.0, "states_at_fermi_level_per_eV_per_atom": 0.48, "unenhanced_sommerfeld_coefficient_mJ_per_K2_per_mol_of_atoms": 1.12, "density_g_per_cm3": 6.88, "volume_Å3_per_atom": 11.29, "magnetic_order": "ferromagnetic", "kind_of_order_is_decided_in_this_method": false, "net_moment_μB_per_formula_unit": 4.97, "dimensions_of_bonding": 3, "is_polar": false, "nearest_neighbours_Å": {"Mn–C": 1.97, "Mn–Zn": 2.68}, "neighbours": {"Mn": "3 C at 1.97 Å, 3 Zn at 2.68 Å and 9 Mn (3 at 2.73 and 6 at 2.86 Å)", "Zn": "6 Mn at 2.68 Å and 6 Zn at 2.86 Å [cuboctahedron]", "C": "6 Mn at 1.97 Å [CMn₆ octahedron]"}, "lowest_mixture_of_other_formulas": [{"formula": "Mn3ZnC", "space_group": "Pm-3m", "share_of_atoms": 0.781, "formation_energy_eV_per_atom": -0.117, "structure_is_from": "the Materials Project"}, {"formula": "MnZn3", "space_group": "Pm-3m", "share_of_atoms": 0.125, "formation_energy_eV_per_atom": -0.101, "structure_is_from": "the Materials Project"}, {"formula": "C", "share_of_atoms": 0.094}], "energy_above_that_mixture_meV_per_atom": 28}, "structure": {"cell": {"a": 2.856, "c": 19.182}, "sites": [["Mn", "6c", 0, 0, 0.2233], ["Zn", "3a", 0, 0, 0], ["C", "3b", 0, 0, 0.5]], "relaxed_in": "r²SCAN", "before_relaxation": {"source": "a calculated one from the Alexandria database", "space_group": "R-3m", "cell": {"a": 2.863, "c": 19.037}, "sites": [["Mn", "6c", 0, 0, 0.2223], ["Zn", "3a", 0, 0, 0], ["C", "3b", 0, 0, 0.5]]}}, "notes_on_the_results": {"notes": ["Through its 3 C, Mn shares edges with 3 Mn, and corners with 9 Mn (Mn–C–Mn 93 to 180°). That count leaves out Zn.", "The formation energy is relative to antiferromagnetic δ-Mn (lower in r²SCAN than its usual form), hcp Zn and graphite.", "Another structure of this formula, one from OQMD in space group P6_3/mmc, lies 7 meV per atom below the crystal. That structure has a formation energy of −0.083 eV per atom and 11.3 Å³ per atom, and is listed with 8 atoms in its primitive cell. On its own mesh of k-points, that structure's gap is zero in r²SCAN.", "The magnetic order is undecided, since the lowest states are too close to rank with confidence."]}, "run_times": {"relaxation_and_ground_state": ["The learned potential PET-OMat, first guess at the structure, which DFT may not use (4 atoms): 12 s on 4 vCPUs (AMD EPYC).", "r²SCAN single point, 15 runs: from 4 s (4 atoms, 784 k-points, light settings) to 19 s (8 atoms, 392 k-points, spin-polarised, light settings) on 4 vCPUs, summing to 1.9 min.", "r²SCAN single point, 5 runs (spin-polarised): from 7 s (16 atoms, 200 k-points, light settings) to 16 s (8 atoms, 2,888 k-points) on 16 vCPUs, summing to 47 s.", "r²SCAN relaxation (4 atoms, 1,024 k-points, spin-polarised, 5 steps): 22 s on 4 vCPUs (Intel Xeon).", "r²SCAN relaxation, 6 runs (spin-polarised): from 9 s (8 atoms, 484 k-points, 6 steps) to 19 s (8 atoms, 432 k-points, 6 steps) on 16 vCPUs (Intel Xeon), summing to 82 s.", "r²SCAN single point with band energies (4 atoms, 5,776 k-points, bands at 525 k-points, spin-polarised): 15 s on 16 vCPUs (Intel Xeon).", "Together these used 48 vCPU-minutes."]}}